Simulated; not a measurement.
{"formula": "Pd5Te", "space_group": "C2/m", "property": "optical response and colour of a metal", "method": {"name": "r²SCAN", "program": "dft", "known_error": "In our tests on 21 metals, its reflectance near 633 nm missed the measured one by 4 percentage points in the median, but by 19 to 28 in copper, TiN and AuAl₂, and in an earlier test by 38 in VN."}, "notes": ["The spectrum is that of independent particles, without local fields or spin–orbit coupling. The free electrons' damping isn't calculated, but taken as 0.1 eV. The transitions between bands are smeared by 0.1 eV, and their lifetimes, which would smooth peaks and dips, are left out.", "A reflectance is a flat surface's at normal incidence, and the colour is that of its mirror reflection in daylight. They and ε are means over polarisations. The film is free-standing and has that mean ε, and the sunlight is AM1.5G. The sphere is far smaller than the wavelength, and a value for a range is a mean over photon energy.", "The lowest plasmon is taken as the first energy at which ε₁ rises through zero with an ε₂ under 2, or under 5 if that zero is sharp."], "caution": "The crystal's structure or ground state is in some doubt; see the notes after the results.", "values": {"unscreened_plasma_energy_of_free_electrons_eV": 4.57, "least_unscreened_plasma_energy_over_polarisations_eV": 3.77, "polarisation_of_plasmon_and_onset": "in the direction in which the crystal conducts best", "lowest_plasmon_eV": null, "interband_onset_eV": null, "reflectance_percent": {"450 nm": 52, "550 nm": 56, "633 nm": 62, "650 nm": 62}, "permittivity_at_633_nm": {"ε1": -7.0, "ε2": 20}, "interband_ε2": {"0.5 eV": 58, "0.75 eV": 40, "1 eV": 39, "1.25 eV": 31, "1.5 eV": 26, "2 eV": 18, "3 eV": 11, "5 eV": 6.0}, "plasmonic_quality_−ε1/ε2_at_633_nm": 0.36, "colour_CIELAB": {"L*": 80, "a*": 2, "b*": 5, "C*": 5}, "sunlight_absorbed_by_an_opaque_piece_percent": 38, "daylight_through_a_10_nm_film_percent": 26, "width_of_hyperbolic_range_eV": 0.0, "absorption_of_a_small_sphere_in_water_um2_per_um3": {"400 to 700 nm": 19, "700 to 1350 nm": 4.8}, "mean_interband_ε2_from_800_to_2500_nm": 37}, "structure": {"cell": {"a": 9.335, "b": 4.458, "c": 5.48, "beta": 121.8}, "sites": [["Pd", "2a", 0, 0, 0], ["Pd", "4i", 0.3185, 0, 0.6792], ["Pd", "4i", 0.3488, 0, 0.1968], ["Te", "2c", 0, 0, 0.5]], "relaxed_in": "r²SCAN", "starting_structure": "a calculated one from the Alexandria database"}, "ground_state": {"method": "r²SCAN", "program": "dft", "energy_above_hull_meV_per_atom": 21, "magnetic_order": "none"}, "notes_on_the_results": {"notes": ["The free electrons' plasma energy is 4.57 eV (5.2 at 48° from a, 4.7 along b and 3.8 at 16° from c). The plasmon is given for light polarised in the direction in which the crystal conducts best. That polarisation's ε₁ first rises through zero at 5.83 eV, but with an ε₂ of 4.5 that is too damped to count as a plasmon. With such a loss a zero counts only if its width is under a fifth of its energy, and this one's width is 3.22 eV. That polarisation has no plasmon up to 24 eV.", "For light polarised in the direction in which the crystal conducts best, the ε₂ of the transitions between bands is already over 1 at 0.3 eV, the lowest energy that is looked at, so no onset is given.", "At 633 nm, depending on the polarisation, the reflectance runs from 59 to 64%, a contrast of 5 points.", "The absorption of a small sphere of it in water has no strong, clear peak between 0.5 and 5 eV, but rises to 73 μm² per μm³ by 5 eV. The sphere's plasmon needs ε₁ near −3.5 and a small ε₂.", "From 6.84 eV to 7.37 eV, ε₁ is negative for one polarisation and positive for another, and that is the widest of several such stretches. But to count as hyperbolic it has to be larger in size than ε₂ in both, and no such range is 0.05 eV wide. Within that stretch it comes nearest at 7.00 eV, where ε is −0.24 + 4.7i along c and 0.65 + 4.7i perpendicular to the bc plane.", "The remaining notes are on the crystal's structure and ground state.", "The crystal lies 21 meV per atom above another structure of this formula, one built by analogy with a form of Pd₅As, in space group C2/m too but with its atoms arranged differently."]}, "run_times": {"this_property": ["r²SCAN single point with independent-particle optics (6 atoms, 640 k-points, 55 empty bands): 73 min on 4 vCPUs (AMD EPYC)."]}}